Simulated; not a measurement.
{"material": "amorphous Hf₅₇Si₃₅Sr₈ oxide", "nominal_atomic_percent": {"Hf": 19.52, "O": 65.75, "Si": 11.99, "Sr": 2.74}, "how_its_cells_were_made": "The learned potential PET-MAD-S 1.6 cooled 6 melts of about 100 atoms (starting temperature 4200 to 4500 K) at 93 to 98 K/ps, with its pressure corrected to DFT's, to 45% of their starting temperature, and then to 300 K in a few ps. VASP, in r²SCAN+rVV10 without spin, then relaxed each glass's atoms and volume at 0 K. Springs kept the hot anions from pairing. So fast a quench leaves more disorder than a real glass has, and the composition may really crystallise or unmix.", "cell": "Number 5 of 6. One cell's values scatter about the glass's.", "atoms_in_the_cell": {"Hf": 20, "O": 67, "Si": 12, "Sr": 3}, "structure": {"method": "A learned potential's quench, last relaxed in r²SCAN+rVV10 by our DFT code.", "cubic_cell_side_angstrom": 11.06, "positions_angstrom": {"Hf": [[3.56, 3.04, 1.39], [2.91, 2.95, 7.37], [7.74, 0.96, 4.59], [2.8, 7.05, 2.1], [6.16, 4.06, 3.3], [3.0, 2.05, 4.11], [0.29, 1.46, 2.34], [0.9, 0.48, 8.17], [9.22, 9.5, 6.75], [8.74, 2.2, 7.51], [5.82, 7.88, 3.07], [3.48, 10.27, 1.64], [9.32, 9.37, 3.28], [1.08, 10.67, 5.17], [9.05, 0.44, 10.2], [0.33, 9.62, 0.58], [0.81, 7.84, 8.92], [7.23, 10.32, 1.16], [6.68, 10.65, 8.27], [3.72, 6.26, 8.38]], "O": [[1.08, 1.5, 4.39], [10.94, 10.64, 3.31], [9.78, 7.97, 4.84], [3.63, 1.08, 2.37], [7.62, 0.51, 6.74], [8.5, 10.12, 4.97], [9.39, 10.05, 0.63], [10.99, 7.66, 10.82], [6.24, 3.85, 5.23], [2.9, 5.96, 3.76], [10.61, 8.23, 2.13], [7.62, 8.61, 2.42], [3.7, 10.59, 10.74], [1.36, 0.2, 1.1], [7.39, 8.62, 7.18], [7.35, 2.47, 2.95], [2.13, 8.75, 1.2], [7.58, 1.26, 0.68], [8.91, 2.29, 5.53], [9.79, 2.61, 2.89], [3.79, 8.5, 3.15], [7.69, 1.37, 9.08], [1.04, 6.16, 1.71], [10.63, 11.0, 6.47], [5.21, 0.86, 8.89], [4.69, 6.86, 1.29], [5.32, 4.26, 1.14], [0.27, 4.29, 10.05], [8.17, 3.72, 0.92], [2.33, 3.88, 5.4], [5.12, 7.5, 7.63], [4.03, 1.85, 6.07], [9.95, 1.64, 0.73], [8.86, 4.97, 9.81], [5.77, 0.7, 4.57], [4.76, 4.4, 7.44], [9.51, 5.96, 1.21], [4.27, 3.43, 3.31], [1.17, 2.2, 7.05], [8.3, 0.1, 2.79], [3.27, 11.0, 4.74], [7.2, 3.51, 7.67], [8.93, 10.14, 8.58], [2.09, 6.43, 9.97], [4.22, 2.09, 10.85], [1.8, 2.83, 2.46], [10.93, 8.25, 7.0], [10.82, 6.21, 8.42], [10.25, 1.39, 8.86], [5.89, 7.94, 5.09], [2.58, 7.95, 8.15], [5.09, 10.39, 6.78], [2.68, 1.37, 8.91], [1.28, 8.63, 4.83], [9.97, 3.86, 7.66], [3.1, 6.17, 6.39], [1.99, 10.45, 6.93], [4.89, 5.64, 9.97], [6.91, 5.95, 6.62], [7.06, 6.01, 0.3], [7.03, 10.18, 10.27], [6.4, 5.99, 3.14], [2.54, 4.37, 8.73], [5.43, 9.81, 1.8], [2.58, 4.37, 0.36], [0.71, 6.07, 5.32], [0.6, 9.92, 9.61]], "Si": [[1.79, 4.84, 10.13], [0.17, 7.63, 5.47], [2.32, 5.52, 5.18], [10.8, 6.9, 1.2], [6.25, 4.44, 6.74], [6.37, 7.48, 6.6], [5.46, 5.73, 0.39], [3.93, 0.84, 9.85], [8.45, 5.18, 0.3], [10.24, 4.82, 8.92], [4.64, 0.37, 5.66], [8.59, 2.27, 1.7]], "Sr": [[10.81, 3.58, 5.16], [3.52, 8.61, 6.0], [6.3, 3.05, 9.97]]}}, "density": {"method": "The volume that VASP's r²SCAN+rVV10 gave after the learned potential's quench.", "known_error": "It was 4% from the measured density (root mean square) in 45 oxide glasses and dense films.", "g_per_cm3": 6.43}, "thermal_conductivity": {"method": "Calculated by the harmonic theory of Allen and Feldman, in r²SCAN+rVV10 without spin, by our plane-wave PAW DFT code. That relaxed the cell's atoms again at its volume, to 0.003 eV/Å, and found its force constants by perturbation theory, at 500 eV and Γ. They were interpolated to 4×4×4 wavevectors, with the long-ranged forces of the Born charges. A mode's diffusivity sums its couplings to the others by the heat flux, and we gave that sum's delta function a Gaussian's standard deviation of 1.2 meV, which is four spacings of the lower half of the modes. The modes have Bose–Einstein statistics, and the structure is frozen at every temperature. Anharmonicity, the long free paths of sound waves, any electrons' heat and a film's interfaces are left out.", "known_error": "It usually reads low, and it failed its check on films. For about 55 bulk oxide glasses at room temperature, it gave a median 0.8 of the measured value, and 0.65 to 1.1 for eight in ten. About a quarter of those were measured as diffusivities, which we multiplied by our own heat capacities. For 19 oxide and nitride films the median was 0.8 too, but that range was 0.5 to 1.6, and it predicted the changes between one laboratory's films no better than assuming none. In–Zn and In–Ga–Zn oxides read 0.45 to 0.75, and no oxide of Hf or Zr could be checked. Other temperatures are nearly unchecked, and the cold values can be much lower still, as Si₃N₄'s was at 100 K.", "at_300_k_w_per_m_k": 0.667, "along_x_y_and_z_at_300_k_w_per_m_k": [0.672, 0.617, 0.712], "by_temperature_w_per_m_k": {"100 K": 0.347, "150 K": 0.466, "200 K": 0.554, "250 K": 0.619, "300 K": 0.667, "400 K": 0.73, "500 K": 0.768, "600 K": 0.792}}, "dielectric_response": {"method": "Perturbation theory in r²SCAN+rVV10 by our DFT code, on a shifted 2×2×2 mesh, with the ions' part from the harmonic modes at Γ. One soft mode can dominate that part in a cell.", "known_error": "These weren't themselves checked against measurements. In 356 oxide cells both constants were a median 2% above those of a method in VASP, whose static constant erred by about 25% against measured oxides. That one was 1.6 to 1.8 times too high for five of nine films with much La or Zr, and only 0.4 to 0.6 of the four highest measured constants, those of Nb₂O₅, SrTa₂O₆, LaLuO₃ and a bismuth borate.", "electronic_dielectric_constant": 3.41, "static_dielectric_constant": 11.7, "mean_born_charges_e": {"Hf": 4.68, "O": -2.15, "Si": 3.56, "Sr": 2.56}}, "run_times": ["r²SCAN+rVV10 relaxation, perturbation theory with a field and Allen–Feldman sums in our DFT code (102 atoms): 761 s on 16 vCPUs (AMD EPYC)."]}